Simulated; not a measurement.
{"formula": "Cu6TiMoSe8", "space_group": "P-42m", "property": "band gap", "method": {"name": "HSE06, without phonons or spin–orbit coupling, but for the values that name the coupling", "program": "dft", "known_error": "In our tests on nine compounds of Cu with an early transition metal, HSE06 was usually too wide, by 0.3 eV on average, and in two such oxides of Ag it was within 0.25."}, "notes": ["Whether the gap is direct is left open, since the calculated cell is nearly 8 copies of a smaller one, whose bands it folds together.", "The change that spin–orbit coupling makes to the gap is from HSE06 made self-consistent with it.", "The remaining notes are on the crystal's structure and ground state.", "r²SCAN puts Cu's and Ag's filled d levels too high, so such a compound's gap is typically 0.6 to 1.1 eV too narrow, and can close."], "values": {"band_gap_eV": 0.26, "gap_type": null, "least_direct_gap_eV": null, "band_gap_with_spin_orbit_eV": 0.26}, "structure": {"cell": {"a": 5.605, "c": 11.167}, "sites": [["Cu", "2e", 0.5, 0, 0], ["Cu", "2f", 0.5, 0, 0.5], ["Cu", "2g", 0, 0, 0.2494], ["Ti", "1a", 0, 0, 0], ["Mo", "1c", 0, 0, 0.5], ["Se", "4n", 0.2461, 0.2461, 0.3748], ["Se", "4n", 0.2499, 0.2499, 0.8746]], "relaxed_in": "r²SCAN", "starting_structure": "a calculated one, made by putting other elements into a structure from the Materials Project or the Crystallography Open Database and relaxing it with the learned potential PET-OMat"}, "ground_state": {"method": "r²SCAN", "program": "dft", "energy_above_hull_meV_per_atom": 0, "band_gap_eV": 0.0, "magnetic_order": "none"}, "run_times": {"this_property": ["HSE06 single point with band energies, 6 runs (16 atoms): from 61 s (18 k-points, bands at 6 k-points) to 2.4 min (75 k-points, bands at 5 k-points) on 16 vCPUs, summing to 10 min.", "HSE06 single point, 3 runs (16 atoms): from 67 s (18 k-points) to 3.7 min (75 k-points) on 16 vCPUs (AMD EPYC), summing to 6.5 min.", "r²SCAN+SOC single point with band energies (16 atoms, 72 k-points, with a search for the band edges over many further k-points): 55 s on 16 vCPUs (AMD EPYC).", "HSE06+SOC single point (16 atoms, 32 k-points): 6.2 min on 32 vCPUs (Intel Xeon).", "HSE06+SOC single point with band energies (16 atoms, 32 k-points, bands at 3 k-points): 24 min on 16 vCPUs (Intel Xeon).", "Together these used 14 vCPU-hours."]}}